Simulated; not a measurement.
{"formula": "AuCrS2", "space_group": "R-3m", "property": "band gap and magnetic moments under pressure", "method": {"name": "r²SCAN, from cells of slightly less and more volume with the shape and atoms relaxed, at 0 K", "program": "dft", "known_error": "In our tests of r²SCAN on nine mostly stiff crystals without moments, the gap's dE/d ln V was on average 1.0 eV from the measured one and its dE/dP 7 meV per GPa, though a soft crystal's error per GPa can be many times that, and those tests say nothing of a magnet's slopes."}, "notes": ["The slopes leave out spin–orbit coupling, which can change them.", "The remaining notes are on the crystal's structure and ground state.", "With spin–orbit coupling a gap in r²SCAN is usually too narrow, so it needn't be nearer the real one than the gap without.", "r²SCAN can choose the wrong magnetic order, or give one to a crystal that really has none."], "caution": "Some of these results are doubtful; see the notes after them.", "structure": {"cell": {"a": 3.539, "c": 21.336}, "sites": [["Au", "3a", 0, 0, 0], ["Cr", "3b", 0, 0, 0.5], ["S", "6c", 0, 0, 0.1077]], "relaxed_in": "r²SCAN", "starting_structure": "a measured one from the Crystallography Open Database"}, "values": {"gap_slope_with_pressure_meV_per_GPa": null, "gap_slope_with_log_volume_eV": null, "least_direct_gap_slope_with_log_volume_eV": null, "log_moment_slope_with_log_volume": 0.53, "hydrostatic_bulk_modulus_GPa": 75.9}, "ground_state": {"method": "r²SCAN", "program": "dft", "energy_above_hull_meV_per_atom": 0, "band_gap_eV": 1.18, "band_gap_with_spin_orbit_eV": 1.05, "magnetic_order": "antiferromagnetic"}, "notes_on_the_results": {"notes": ["With 2% less and more volume (steps of 0.02 in ln V), and the shape and atoms relaxed, in the same magnetic order, the pressure changes by +1.58 and −1.46 GPa, which is a bulk modulus of 75.9 GPa. Each 1% of volume changes a by 0.48% and c by 0.04%.", "The r²SCAN gap changes by −51 meV when squeezed and by +36 meV when stretched. Those make no single slope. The squeezed side alone gives a dE/d ln V of 2.56 eV and the stretched side 1.82, and neither counts as a result.", "The least direct gap changes by −96 meV when squeezed and by +51 meV when stretched. Those make no single slope. The squeezed side alone gives a dE/d ln V of 4.80 eV and the stretched side 2.54, and neither counts as a result.", "The integral of the spin density's size, which is 0.84 μB per atom, changes by −1.04% when squeezed and by +1.06% when stretched, so d ln m/d ln V is 0.53.", "The remaining notes are on the crystal's structure and ground state.", "Without a U, the gap in r²SCAN of a compound with moments on an open d shell can be several times too narrow."]}, "run_times": {"this_property": ["r²SCAN relaxation in a fixed cell, 5 runs (8 atoms, 242 k-points, spin-polarised): from 8 s (2 steps) to 12 s (3 steps) on 16 vCPUs (AMD EPYC), summing to 49 s.", "r²SCAN single point with band energies, 3 runs (8 atoms, 242 k-points, bands at 22 k-points, spin-polarised): 12 to 13 s each on 4 vCPUs (AMD EPYC), summing to 37 s.", "Together these used 16 vCPU-minutes."]}}